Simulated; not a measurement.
{"formula": "Sr2ScGaO5", "space_group": "Ima2", "property": "point defect", "of": {"defect": "N on O's site", "site": ["O", "4b", 0.25, 0.6592, 0.3447]}, "method": {"name": "r²SCAN supercell at one k-point, searched from several starting structures in PBEsol, relaxed in VASP, given its energies by single points in our DFT code, corrected for its size, and set against HSE06's band edges", "program": "VASP 6.6.1 for the supercells' structures, with our DFT code for their energies, our DFT code for the band edges and the permittivity, our DFT code for the search for higher spins, and pydefect 0.10.1 for the correction", "known_error": "Twenty-four acceptors' levels were 0.26 eV from measured ones on average, and mostly too deep; formation energies were 0.5 eV off for Schottky and Frenkel pairs, nearly all in halides, and a like calculation of neutral oxygen vacancies was 0.8 eV off. All those tests but the oxygen vacancies' had VASP's energies for the supercells, and not our DFT code's. For those energies the cells weren't relaxed again in our DFT code, which would usually change the energies only slightly. A capture's relaxation and emission peak are more sensitive to that."}, "notes": ["The remaining notes are on the crystal's structure and ground state.", "The gap in r²SCAN is typically 20 to 30% too narrow, by our tests."], "caution": "Some of these results are doubtful; see the notes after them.", "values": {"host_band_gap_eV": 4.5, "stable_charges": null, "transition_levels": [{"charges": "+2/+1", "above_valence_band_eV": null, "below_conduction_band_eV": null}, {"charges": "+1/0", "above_valence_band_eV": null, "below_conduction_band_eV": null}, {"charges": "0/-1", "above_valence_band_eV": 1.64, "below_conduction_band_eV": 2.86}], "formation_energy_with_fermi_level_at_valence_band_top_eV": {"+2": null, "+1": null, "0": 2.19, "-1": 3.84}, "formation_energy_with_fermi_level_in_mid_gap_eV": 1.59, "growth_for_these_energies": {"favours_the_defect": "most", "chemical_potentials_from_elements_at_0_K_eV": {"N": -1.03, "O": -3.81}, "in_equilibrium_with": ["N₂ gas at 1000 K and 1 bar", "solid SrSc₂O₄ from the Materials Project", "solid GaN from the Materials Project", "solid SrO from the Materials Project"]}, "unpaired_electrons": {"+2": null, "+1": 0, "0": 1, "-1": 0}, "capture_of_a_carrier": {"charge_before": 0, "captures": "electron", "zero_phonon_line_eV": 2.86, "relaxation_energy_eV": 1.02, "mean_phonon_energy_meV": 54, "huang_rhys_factor": null, "classical_barrier_to_nonradiative_capture_eV": null, "emission_peak_if_radiative_eV": 1.84, "emission_width_at_300_K_eV": 0.63}}, "structure": {"cell": {"a": 15.112, "b": 5.925, "c": 5.697}, "sites": [["Sr", "8c", 0.1116, 0.0205, 0], ["Sc", "4a", 0, 0, 0.4937], ["Ga", "4b", 0.25, 0.5722, 0.0238], ["O", "4b", 0.25, 0.6592, 0.3447], ["O", "8c", 0.012, 0.7465, 0.2459], ["O", "8c", 0.1441, 0.0663, 0.4721]], "relaxed_in": "r²SCAN", "starting_structure": "a calculated one from the Materials Project"}, "ground_state": {"method": "r²SCAN", "program": "our DFT code", "energy_above_hull_meV_per_atom": 0, "magnetic_order": "none"}, "notes_on_the_results": {"notes": ["Charges from +3 to −1 were calculated, in a supercell of 90 atoms whose images lie 11.8 Å apart. There, at one mean-value k-point, away from Γ, VASP relaxed 18 defect structures with PBEsol, and then, with r²SCAN, the best at each charge that the defect held. A relaxation stops, often at its first step in the second functional, once it is predicted to gain under 4 meV more in the first or 8 meV in the second, and that gain is counted. One that runs out of steps may have up to 50 meV left. The size correction (after Kumagai and Oba) uses a static permittivity of 12 to 21 by axis. Of three sites it is on the one that is lowest at a charge of −1, by 0.47 and 1.28 eV in PBEsol. Its other charges were started only there, and on another site its levels may differ.", "Aligned by the mean electrostatic potential, HSE06's valence-band top lies 0.76 eV below r²SCAN's, and its conduction-band bottom 0.33 eV above r²SCAN's, whose gap is 3.41 eV with the supercell's settings. Unless it is said below, a deep level stays put while those edges move, so its depth changes by that edge's shift.", "The formation energies and levels are from single points in our DFT code with r²SCAN, at the same k-point, on the structures that VASP relaxed: the perfect cell's and the defect's at charges of +3, +2, +1, 0 and −1. The elements' energies are our DFT code's too, as the chemical potentials are. The structures, the spins, the orbitals that decide which states count and the relaxation that follows a capture are VASP's. So are r²SCAN's own gap and band edges above, and the energy by which the perfect crystal traps a carrier, which therefore compares only roughly with the energies here.", "At a charge of −1, it has 2 Ga at 1.85 Å and 2 Sr at 2.48 Å, where O had 2 Ga at 1.89 Å and 2 Sr at 2.51 Å. At a charge of 0, with one unpaired electron and 76% of the atoms' spin on one N, it has 2 Ga at 1.93 Å and 2 Sr at 2.59 Å, where O had 2 Ga at 1.89 Å and 2 Sr at 2.51 Å. At a charge of +2, with one unpaired electron and 86% of the atoms' spin on one N and one O, it has 1 O at 1.39 Å and 1 Ga at 1.93 Å, where O had 2 Ga at 1.89 Å and 2 Sr at 2.51 Å (of which 2 Sr are now 2.72 to 2.78 Å away and 1 Ga is now 2.09 Å away), and lies 0.3 Å off the site, and one O atom has moved 1.5 Å towards the defect's site.", "Where a closed shell's last filled and first empty orbitals lay close in energy and were at least partly localised, our DFT code relaxed it in r²SCAN both without spin and as a triplet. For the charge of +3, where they lay 0.03 eV apart, the triplet puts a hole into the valence band, and so isn't counted as a state of the defect; its total energy is 0.52 eV lower than the closed shell's. With the true, wider gap the defect might hold such a triplet, so the spin at +3 is unsure in r²SCAN. No state with opposed spins and no net moment was sought.", "For the charge of +3 the higher spin is passed over only for how its spread carriers are counted. With the true, wider gap the defect might hold them otherwise than in r²SCAN, and that spin might then be the lower. So the energy at a charge of +3 turns on that, and isn't settled. That leaves the list of stable charges unsettled.", "At a charge of 0 the defect can capture an electron from the conduction-band bottom, which frees 2.86 eV. The atoms then move, by 2.0 amu^½ Å in mass-weighted distance, and give 1.02 eV to phonons, so the emission peaks at 1.84 eV. Of that relaxation, 0.39 eV is the correction for the cell's size, mostly for the ions' polarisation beyond it. The motion and its forces are only those within the cell. By the forces that set off that motion, the phonons' mean energy is 54 meV. That makes the band 0.55 eV wide at half its height in the cold, and 0.63 eV at 300 K. The classical barrier to capture and the Huang–Rhys factor are too sensitive to the small forces that were left on the initial structure to be given. Any error in HSE06's gap passes into these energies. Stiff modes rule the phonons' mean energy, so a Huang–Rhys factor made from it would be a lower bound. The electron is taken from its band's edge, though by this method it first traps itself in this crystal, by perhaps 0.18 eV, which would lower the zero-phonon line by as much. In our tests in GaN, this method's emission peaks were 0.15 to 0.9 eV too low.", "This method gives each carrier all of its band edge's move from r²SCAN to HSE06, or none of it, though a carrier may really take a part. Carriers that several atoms near the defect share are given none, which may leave the calculated state too low at a charge of +3 and +2. So the energy at a charge of +3 turns on that, and isn't settled.", "The closed shell at a charge of +1 came out unstable beside a stable open one, from whose structure it wasn't started. So a lower form or spin of it may have been missed, and its energy and levels aren't settled.", "N₂ and O₂ are taken as no richer than at 1000 K and 1 bar, and all else is at 0 K. With the Fermi level less than 0.67 eV below the conduction-band bottom its energy is below zero, so it would form until it had pushed the Fermi level back.", "Its structure at a charge of +1 isn't described here, and may differ by bonds that are broken or made. Only the nearest neighbours are listed, so longer bonds may be left out. HSE06 often makes so wide a gap too narrow, by a few tenths of an eV or, in the widest, by over 2 eV, so levels may lie further from one edge or both than is given, and one just inside the true gap may be missed. The edges' error also passes into the formation energies of charged states, and of those with a shallow or localised carrier.", "With two or more holes, this defect may have a lower structure than the search found, since the atoms around it can then bond or move in more ways than were tried. So the values that this is likeliest to change aren't given, and the others are for the structures that were found."]}, "run_times": {"this_property": ["Our DFT code, r²SCAN single point (18 atoms, 32 k-points): 11 s on 4 vCPUs (AMD EPYC).", "Our DFT code, HSE06 single point (18 atoms, 32 k-points): 54 s on 16 vCPUs (AMD EPYC).", "Our DFT code, r²SCAN single point with band energies (18 atoms, 75 k-points, bands at 4 k-points): 16 s on 4 vCPUs (AMD EPYC).", "Our DFT code, r²SCAN DFPT Γ-point phonons, permittivity and Born charges with their ground state (18 atoms, 32 k-points, further k-points of its own for the field's response): 6.7 min on 4 vCPUs (AMD EPYC 7R43).", "pydefect, finite-size charge corrections, 22 runs: 2 to 3 s each on 4 vCPUs (AMD EPYC), summing to 55 s.", "Our DFT code, r²SCAN relaxation of a supercell's atoms, to compare its spins, 2 runs (90 atoms, 1 k-point): 98 s (2 steps) and 8.2 min (spin-polarised, 7 steps) on 4 vCPUs (Intel Xeon).", "Our DFT code, r²SCAN single point, 6 runs (90 atoms, 1 k-point): from 31 s to 68 s (spin-polarised, charged cell) on 4 vCPUs (Intel Xeon), summing to 4.5 min.", "Its runs, timed or not, include those on the perfect crystal, and any on an element, but not those behind its hull of competing phases."]}}